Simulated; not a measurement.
{"formula": "CuFe2O2(PO4)2", "space_group": "P2_1/c", "property": "orbital make-up of the electronic states", "method": {"name": "r²SCAN+U (U = 2.5 eV on Fe), with Löwdin's projections of the states", "program": "our DFT code", "known_error": "In our tests on eleven compounds of Cr to Ni, VASP's U, which acts on other orbitals than our DFT code's, gave the d states 1 to 9 points more of the valence edge, in one made the lowest empty state another band's, and moved the d states' centre up by up to 0.4 eV and the anion's p down by up to 0.6 in the five where those were compared, while another choice of orbitals often changes a share by 10 to 60% of itself."}, "notes": ["Our DFT code projects the states on free atoms' orbitals, made orthogonal by Löwdin's method, and our own script averages over energy, so counts and shares are approximate.", "A shell's centre is the mean energy of the middle 80% of its filled states, over all its element's atoms, and its marks are the means around their 10% and 90% points. Its count includes its share of the bonds, so a formally empty shell has one too.", "What a shell has below the lowest energy that is counted, as in the 2s bands of N, O and F, is left out, so its count can be short.", "Energies are from the Fermi level, and states are counted down to −12 eV. A shell may have gaps between its marks, so its centre is a mean and needn't be a level. Weight in a distant band can pull a mark far out, and the centre too.", "The U lowers the filled states of the shell that it acts on and raises the empty ones, so these figures depend on its size.", "Densities of states are of both spins, and are converged to about 5%, except beside narrow peaks and in dips. Those at the Fermi level are averaged over about 0.1 eV, so beside a steep edge they take in its tail.", "The rest of the states lies in shells that aren't named, such as most elements' outer s, or in no orbital, as between the atoms. Most metals' empty p shells aren't projected on, so their neighbours' counts and shares take in part of that weight.", "The remaining notes are on the crystal's structure and ground state.", "r²SCAN binds monovalent Cu in oxides too weakly against divalent Cu and the metal, by about 0.1 eV for each Cu atom in our test against measurement. So it makes Cu₂O unstable against CuO and Cu, though the real one is stable.", "r²SCAN+U can choose the wrong magnetic order, or give one to a crystal that really has none."], "caution": "The crystal's structure or ground state is in some doubt; see the notes after the results.", "values": {"filled_shells": {"Cu 3d": {"electrons_per_atom": 9.0, "centre_eV": -2.76, "lower_mark_eV": -5.4, "upper_mark_eV": -0.8}, "Fe 3d": {"electrons_per_atom": 5.6, "centre_eV": -5.79, "lower_mark_eV": -7.6, "upper_mark_eV": -2.0}, "P 3p": {"electrons_per_atom": 1.0, "centre_eV": -5.31, "lower_mark_eV": -7.4, "upper_mark_eV": -2.3}, "O 2p": {"electrons_per_atom": 5.0, "centre_eV": -3.09, "lower_mark_eV": -7.0, "upper_mark_eV": -0.6}}, "states_at_the_fermi_level_per_eV_per_atom": 0.17, "mean_states_per_eV_per_atom_in_ranges_from_the_fermi_level": {"−1.5 to 0 eV": 0.74, "−0.3 to 0 eV": 0.49, "0 to 0.3 eV": 0.11, "0 to 1.5 eV": 0.13}, "shares_at_the_fermi_level_percent": {"O 2p": 80, "Fe 3d": 10, "Cu 3d": 8, "the rest": 3}, "states_at_the_fermi_level_per_eV_per_atom_of_its_element": {"Cu 3d": 0.2, "Fe 3d": 0.12, "P 3p": 0.003, "O 2p": 0.2}}, "structure": {"cell": {"a": 6.836, "b": 8.026, "c": 6.972, "beta": 117.89}, "sites": [["Cu", "2a", 0, 0, 0], ["Fe", "4e", 0.2531, 0.2243, 0.4762], ["P", "4e", 0.2596, 0.5953, 0.2543], ["O", "4e", 0.073, 0.7143, 0.1187], ["O", "4e", 0.1547, 0.0341, 0.8503], ["O", "4e", 0.2181, 0.142, 0.2036], ["O", "4e", 0.334, 0.014, 0.6218], ["O", "4e", 0.4488, 0.6922, 0.4308]], "relaxed_in": "r²SCAN+U (U = 2.5 eV on Fe)", "starting_structure": "a calculated one from the Materials Project"}, "ground_state": {"method": "r²SCAN+U", "program": "our DFT code", "energy_above_hull_meV_per_atom": 109, "magnetic_order": "antiferromagnetic"}, "notes_on_the_results": {"notes": ["Within 1.5 eV of the Fermi level the density of states, per eV and atom and averaged over about 0.1 eV, is highest (0.91) at −0.40 eV. Within 1.5 eV of the Fermi level it is lowest (0.000) at the upper end of that range.", "The remaining notes are on the crystal's structure and ground state.", "The electrons with a U may settle in several states, and this is the lowest that a search found in this cell.", "The ground state's Fermi level lies about 0.5 eV below a gap of about 0.4 eV, with 4 holes between them for every 60 atoms.", "The crystal comes out as a metal with its U, which suits insulators: a U favours moments, and an order of charges or orbitals that would open a gap can be missed."]}, "run_times": {"this_property": ["Our DFT code, r²SCAN+U single point with density of states (60 atoms, 75 k-points, 480-point k-mesh for the density of states, spin-polarised): 6.8 min on 16 vCPUs (AMD EPYC)."]}}